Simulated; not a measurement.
{"formula": "BaB6", "space_group": "Pm-3m", "property": "the elastic constants, and the bulk, shear and Young's moduli", "method": {"name": "small strains, starting from the crystal as relaxed in LDA", "program": "our DFT code", "run_in": "LDA", "as_run": ["Our DFT code strained the relaxed crystal, in LDA."], "in_general": "The cell is strained slightly along each independent direction, its atoms are relaxed, and the elastic constants are read from the stresses, in the ground state's own method and magnetic order. The moduli are Hill's means for a dense polycrystal at 0 K. They say how a perfect crystal gives at first, and nothing of when it yields or breaks. Our DFT code, VASP or ABINIT gives the forces and stresses, and our own scripts fit the constants to them. Outside our DFT code they also relax the atoms, and they correct VASP's stress for its cutoff."}, "notes": ["Our DFT code strained the relaxed crystal, in LDA."], "structure": {"cell": {"a": 4.207}, "sites": [["Ba", "1a", 0, 0, 0], ["B", "6f", 0.2048, 0.5, 0.5]], "relaxed_in": "LDA", "starting_structure": "a measured one from the Crystallography Open Database"}, "values": {"bulk_modulus_in_GPa": 159, "shear_modulus_in_GPa": 141, "Young's_modulus_in_GPa": 326}, "notes_on_the_results": {"notes": ["Elastic constants in GPa (atoms relaxed under strains of about 2%): C₁₁ = 416, C₁₂ = 30.7, C₄₄ = 114.", "A polycrystal, by Hill's mean: bulk modulus 159 GPa, shear modulus 141 GPa, Young's modulus 326 GPa, Poisson's ratio 0.16."]}, "run_times": {"this_calculation": ["Our DFT code, LDA relaxation in a fixed cell for the elastic constants, 2 runs (7 atoms, 16×16×16 k-mesh, 4 steps): 10 to 30 s each on 16 vCPUs."]}}